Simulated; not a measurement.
{"title": "NH₃ replacing Cl on (*Ge)₂(*GeCl)GeCl, on Ge(100)-(2×1), with one Cl on each dimer atom", "sort": "exchange of an end group", "process": "chemical etching, by neutral molecules or atoms in a vacuum, with no ions, light or solvent", "equation": "(*Ge)₂(*GeCl)GeCl + NH₃(g) → (*Ge)₂(*GeCl)Ge(NH₂) + HCl(g)", "notation": "A star marks an atom that is bound to the rest of the solid, a dot a dangling bond, and (g) one molecule or atom in the gas.", "surface": "Ge(100)-(2×1), with one Cl on each dimer atom.", "molecules": ["NH₃, ammonia"], "series": [{"series": "A molecule breaks one of a surface atom's bonds (the proton's relay: none; the surface: Ge(100)-(2×1), with one Cl on each dimer atom; the site: 1; the bond: to Cl; the atom's end groups: Cl; the atom's bonds to the solid: 3)", "what_changes": "the etchant", "here": "NH₃"}, {"series": "A molecule breaks one of a surface atom's bonds (the etchant: NH₃; the proton's relay: none; the atom's end groups: Cl; the atom's bonds to the solid: 3; the kind of bond: an end group's)", "what_changes": "the surface and its site", "here": "Ge(100)-(2×1), with one Cl on each dimer atom; site 1; (*Ge)₂(*GeCl)GeCl; bond to Cl"}, {"series": "A molecule breaks one of a surface atom's bonds (the etchant: NH₃; the proton's relay: none; the surface: Ge(100)-(2×1), with one X on each dimer atom; the site: 1; the bond: to X; the atom's end groups: X; the atom's bonds to the solid: 3)", "what_changes": "the halogen X", "here": "Cl"}], "method": {"slab": "The slab was cut from the bulk crystal, with 7 atomic layers and an H-capped back. The lowest 2 layers and their H are held. For this record DFT relaxed all but the 32 held atoms of the slab's 80 (Ge₅₆H₁₆Cl₈), in a periodic cell of 11.31 by 11.31 Å at 90° (1.28 nm²) that is 27.5 Å high. The cell's sides and the held atoms' places were set beforehand, with our DFT code, another plane-wave PAW code.", "dft": "Plane-wave PAW DFT in VASP 6.6.1, with a cutoff of 500 eV, a 2×2 mesh of k-points shifted from Γ by 0.5 and 0.5 of a step, Gaussian smearing of 0.01 eV and a dipole correction. Each gas is one molecule in a box, at the same cutoff. The PAW datasets are VASP's Cl_h, Ge_GW, Ge_d, H_GW and N_GW_new, whose projectors are applied in real space on slabs. Of an element's two, the one with the d shell as valence is for its atoms in the bonds that the search named, those that leave, those bound to N, O or F before the step, and a gas's. Structures were converged on r²SCAN+rVV10's own forces, to 0.03 eV/Å unless a doubt says otherwise, by our optimiser, in which a learned potential only chooses the next point. Each energy is then a single point from a fresh start, with its total moment held at a whole number. Where a closed shell on a slab had orbitals that polarise easily, or a narrow gap, a start with opposed moments was tried too, and a triplet if that won, if the gap was narrow or, in r²SCAN+rVV10, if one atom had filled and empty levels close together. A molecule with a small gap was tried at other total moments. Other methods began from r²SCAN+rVV10's moments, and on a slab kept an open shell's total. The lowest state is given, and that search can miss a lower one. The values in HSE06-D3(BJ), rev-vdW-DF2 and RPBE are such single points on r²SCAN+rVV10's structures, and not those methods' own minima or saddles. RPBE has no dispersion term, so can put a state that dispersion binds, as it does a large adsorbed molecule, far too high. Short launches in RPBE start each run, seed its spins, and print the charges of r²SCAN+rVV10's orbitals, which they then hold still. Their energies and forces, of which VASP can warn, aren't used. HSE06's exact exchange is on VASP's coarser grid (PRECFOCK = Fast), which by an estimate puts about 1% of such cases off by 0.02 to 0.05 eV, or over 10% of a small value.", "search": "Paths were searched with the potential PET-MAD (PET-MAD-S 1.6, learned from r²SCAN without spin), with D3(BJ) added. From 1 choice of reacting atoms it relaxed 140 poses with the bonds half made, tried to climb from 20 of them to saddles, and drove the bonds from 10 other starts, and found 26 paths, repeats included. 3 of the lowest paths were then tried in DFT. The record gives one that runs downhill from the gas if there is one, and otherwise the lowest, preferring those without side reactions. Each saddle has a negative curvature in DFT, and was followed down on both sides. A lower path, or another reaction altogether, may exist. Any barrier between the gas and the path's start wasn't searched for in DFT. Beside those counts, a second search from 40 new starts, with another learned potential, offered DFT one further path. The lowest product was also sought by a second search, from new starts.", "clusters": "A value “on a cluster” is the slab's in HSE06-D3(BJ), plus the named method's less HSE06-D3(BJ)'s on H18ClGe9N, which is cut from each structure around the reacting atoms, with H on its 15 cut bonds. A gas is its own cluster. Those runs are PySCF's, all-electron and scalar-relativistic (X2C), with density fitting and no counterpoise correction. The functionals are in x2c-TZVPPall with added diffuse functions, and the VV10 and rVV10 terms are evaluated on densities that were converged without them. Whatever the cluster leaves out, such as most of a molecule's binding by dispersion, stays the hybrid's. As a test of the cut, the change from r²SCAN+rVV10 to HSE06-D3(BJ) in the barrier differs by 0.02 eV between cluster and slab, or 2% of that value. In six steps of deposition, ωB97M-V's values on a cluster lay a mean 0.07 eV (6%) from its values on the whole slab in our DFT code, mostly binding more, and 0.19 eV (25%) for one adsorption.", "zero_point_terms": "They are harmonic, from the vibrations of 9 atoms at and around the reacting bonds, with all the others held. DFT's are from central differences of 0.03 Å, which soften the turning of an X–H, so that a free H₂'s or HF's reads up to about 200i cm⁻¹. "}, "known_errors": ["Where 17 saddles from the same search were set against experiments, mostly for small molecules on silicon and metals, r²SCAN+rVV10's energy from the gas was off by 0.38 eV on average (70% of their mean size), and too low in 16. Against seven measured activation energies of eliminations from silanes, halodisilanes and germanes in the gas, r²SCAN+rVV10 with zero-point terms was off by 0.18 eV on average (8%), and missed our mark on the changes between like reactions (0.28 eV off, or about 100% of their mean size). On those molecules ωB97M-V (7%) and CCSD(T) (5%) met our marks. The highest step of one atom's removal didn't predict the measured activation energies of eight whole etches of Si and SiO₂, and missed our mark. Three of those, all by halogens or their atoms, had a stage for which no path to a stable product was found, and the other five were off by 0.8 eV on average (about 80%). These checks, and any counts of repeated searches, are from calculations in our DFT code, another code. The quickest 26 of 28 steps that were searched afresh in both codes had the same sort of outcome, though in one a search found only a part of the path. Their r²SCAN+rVV10 barriers and other energies differed by a mean 0.018 eV (under 2%), and by at most 0.05 eV but for two reaction energies (0.13 and 0.28 eV), whose searches probably found different products. The other 2 weren't compared.", "In a random 44 steps with a whole barrier, a harder search from another seed moved that by a mean 0.04 eV (3%), and lowered no highest saddle by over 0.05 eV, but in two it found only a barrier 0.3 or 0.5 eV (5 or 48%) higher. Of eight with a partial or stray path, it lowered one by 1.05 eV (75% of those barriers' mean). Of 11 with no barrier, it gave a saddle in one. ", "Energies are electronic ones, extrapolated to no smearing, with no zero-point, thermal or entropy terms and no spin–orbit coupling. They hold for this slab and coverage, and the slab's size wasn't varied for this case."], "doubts": ["Some of these results are doubtful; see the notes after them."], "reacting_bonds": {"mechanism_searched": "The reacting Ge atom gains NH₂, and the Cl atom from which it parts gains H.", "site_and_mechanism": "directly", "bonds_to_form": ["Ge49–N81", "Cl73–H82"], "bonds_to_break": ["N81–H82", "Ge49–Cl73"]}, "outcome": "Two saddles were found on the path. The step's largest rise is from the path's start to the products apart.", "values": [{"quantity": "barrier", "definition": "The energy of saddle 2 less that of the path's start. It's the path's largest rise from a minimum to a later saddle. Each method takes its own largest such value, among the sound states that it calculated, so in rev-vdW-DF2 it's from intermediate 1 to saddle 2.", "eV": {"r²SCAN+rVV10": 0.85, "HSE06-D3(BJ)": 0.84, "rev-vdW-DF2": 0.92, "RPBE": 0.52, "ωB97M-V on a cluster": 0.91}, "agreement": "The slab's 3 methods with dispersion span 0.08 eV, or 9% of r²SCAN+rVV10's value.", "zero_point_term_to_add_eV": {"r²SCAN+rVV10": -0.15}}, {"quantity": "saddle's energy from the gas", "definition": "The energy of saddle 2 less that of the reactants apart. It's negative where the saddle lies below the gas's level.", "eV": {"r²SCAN+rVV10": 0.43, "HSE06-D3(BJ)": 0.45, "rev-vdW-DF2": 0.45, "RPBE": 0.9, "ωB97M-V on a cluster": 0.55}, "agreement": "The slab's 3 methods with dispersion agree on the sign, and span 0.02 eV, or 5% of r²SCAN+rVV10's value. RPBE, without dispersion, has the same sign as r²SCAN+rVV10.", "zero_point_term_to_add_eV": {"r²SCAN+rVV10": -0.02}}, {"quantity": "reverse barrier", "definition": "The energy of saddle 1 less that of intermediate 1. It's the largest such rise on the way back from the path's end. Each method takes its own largest such value, among the sound states that it calculated, so in RPBE and ωB97M-V on a cluster it's from the path's end to saddle 2.", "eV": {"r²SCAN+rVV10": 0.09, "HSE06-D3(BJ)": 0.08, "rev-vdW-DF2": 0.09, "RPBE": 0.27, "ωB97M-V on a cluster": 0.12}, "agreement": "The slab's 3 methods with dispersion span 0.01 eV.", "zero_point_term_to_add_eV": {"r²SCAN+rVV10": 0.0}}, {"quantity": "largest rise", "definition": "Each method's own largest rise from one state to a later one, between the reactants and the products, among the states that it calculated. In r²SCAN+rVV10 it's from the path's start to the products apart.", "eV": {"r²SCAN+rVV10": 1.03, "HSE06-D3(BJ)": 1.02, "rev-vdW-DF2": 1.05, "RPBE": 0.9, "ωB97M-V on a cluster": 0.96}, "agreement": "The slab's 3 methods with dispersion span 0.03 eV, or 3% of r²SCAN+rVV10's value.", "zero_point_term_to_add_eV": {"r²SCAN+rVV10": -0.21}}, {"quantity": "adsorption energy", "definition": "The energy of the path's start less that of the reactants apart. It's negative where the gas binds, before it reacts. Only places near the reacting sites were searched.", "eV": {"r²SCAN+rVV10": -0.42, "HSE06-D3(BJ)": -0.39, "rev-vdW-DF2": -0.46, "RPBE": 0.38, "ωB97M-V on a cluster": -0.37}, "agreement": "The slab's 3 methods with dispersion agree on the sign, and span 0.07 eV, or 17% of r²SCAN+rVV10's value. RPBE, without dispersion, has the opposite sign to r²SCAN+rVV10.", "zero_point_term_to_add_eV": {"r²SCAN+rVV10": 0.13}}, {"quantity": "reaction energy", "definition": "The energy of the products apart less that of the reactants apart. It's negative where the step releases energy. The surface after was relaxed from this path's end, and may not be in its lowest form.", "eV": {"r²SCAN+rVV10": 0.6, "HSE06-D3(BJ)": 0.63, "rev-vdW-DF2": 0.58, "RPBE": 0.58, "ωB97M-V on a cluster": 0.59}, "agreement": "The slab's 3 methods with dispersion agree on the sign, and span 0.05 eV, or 8% of r²SCAN+rVV10's value. RPBE, without dispersion, has the same sign as r²SCAN+rVV10.", "zero_point_term_to_add_eV": {"r²SCAN+rVV10": -0.09}}, {"quantity": "reaction energy before anything leaves", "definition": "The energy of the path's end less that of the reactants apart.", "eV": {"r²SCAN+rVV10": 0.36, "HSE06-D3(BJ)": 0.38, "rev-vdW-DF2": 0.36, "RPBE": 0.63, "ωB97M-V on a cluster": 0.42}, "agreement": "The slab's 3 methods with dispersion agree on the sign, and span 0.02 eV, or 6% of r²SCAN+rVV10's value. RPBE, without dispersion, has the same sign as r²SCAN+rVV10.", "zero_point_term_to_add_eV": {"r²SCAN+rVV10": -0.02}}, {"quantity": "desorption energy of what leaves", "definition": "The energy of the products apart less that of the path's end. It includes the surface's relaxation afterwards, and no barrier to it was searched for.", "eV": {"r²SCAN+rVV10": 0.25, "HSE06-D3(BJ)": 0.25, "rev-vdW-DF2": 0.22, "RPBE": -0.05, "ωB97M-V on a cluster": 0.16}, "agreement": "The slab's 3 methods with dispersion agree on the sign, and span 0.03 eV, or 12% of r²SCAN+rVV10's value. RPBE, without dispersion, has the opposite sign to r²SCAN+rVV10.", "zero_point_term_to_add_eV": {"r²SCAN+rVV10": -0.06}}], "rate_constants": {"about": "log₁₀ of rates in s⁻¹ over one saddle at one site, by harmonic transition-state theory. Each takes its method's energies, and r²SCAN+rVV10's quantum vibrations of the atoms that the zero-point terms cover, with those under 50 cm⁻¹ raised to that. The spread is that of the methods with dispersion. It isn't the whole error, since tunnelling, other paths, anharmonic motion and the other atoms' entropy are left out. None is given where a barrier is too low for the theory, or from a molecule that the method binds by under 3kT. They haven't been checked against measurements, and aren't rates of growth or etching.", "tables": [{"of": "From the gas over saddle 2. It's for a free site and an ideal gas at 1 Torr, and holds while adsorbed molecules mostly desorb again. None is given where they would mostly fill the site. The products lie above this saddle, so the whole step can be far slower.", "rates": [{"celsius": 25, "log10_per_second": {"r²SCAN+rVV10": -4.8, "HSE06-D3(BJ)": -5.3, "rev-vdW-DF2": -5.1, "RPBE": -12.8, "ωB97M-V on a cluster": -6.8}, "spread_in_decades": 2.0}, {"celsius": 250, "log10_per_second": {"r²SCAN+rVV10": -2.0, "HSE06-D3(BJ)": -2.3, "rev-vdW-DF2": -2.2, "RPBE": -6.6, "ωB97M-V on a cluster": -3.2}, "spread_in_decades": 1.2}, {"celsius": 600, "log10_per_second": {"r²SCAN+rVV10": -0.4, "HSE06-D3(BJ)": -0.6, "rev-vdW-DF2": -0.5, "RPBE": -3.1, "ωB97M-V on a cluster": -1.1}, "spread_in_decades": 0.7}]}, {"of": "From the path's start over saddle 2. The molecule can desorb instead, so this doesn't rank gases by how readily they react. The products lie above this saddle, so the whole step can be far slower.", "rates": [{"celsius": 25, "log10_per_second": {"r²SCAN+rVV10": 0.1, "HSE06-D3(BJ)": 0.2, "rev-vdW-DF2": -0.9, "RPBE": null, "ωB97M-V on a cluster": -1.0}, "spread_in_decades": 1.2}, {"celsius": 250, "log10_per_second": {"r²SCAN+rVV10": 5.2, "HSE06-D3(BJ)": 5.3, "rev-vdW-DF2": 4.7, "RPBE": null, "ωB97M-V on a cluster": 4.6}, "spread_in_decades": 0.7}, {"celsius": 600, "log10_per_second": {"r²SCAN+rVV10": 8.0, "HSE06-D3(BJ)": 8.0, "rev-vdW-DF2": 7.7, "RPBE": null, "ωB97M-V on a cluster": 7.6}, "spread_in_decades": 0.4}]}, {"of": "Backwards from intermediate 1 over saddle 1. The molecule can desorb instead, so this doesn't rank gases by how readily they react. In ωB97M-V on a cluster another of the path's rises is larger, so there the step can be slower than this.", "rates": [{"celsius": 25, "log10_per_second": {"r²SCAN+rVV10": 11.0, "HSE06-D3(BJ)": 11.2, "rev-vdW-DF2": 11.1, "RPBE": null, "ωB97M-V on a cluster": 11.8}, "spread_in_decades": 0.8}, {"celsius": 250, "log10_per_second": {"r²SCAN+rVV10": 11.7, "HSE06-D3(BJ)": 11.8, "rev-vdW-DF2": 11.7, "RPBE": null, "ωB97M-V on a cluster": null}}, {"celsius": 600, "log10_per_second": {"r²SCAN+rVV10": 12.1, "HSE06-D3(BJ)": 12.1, "rev-vdW-DF2": 12.1, "RPBE": null, "ωB97M-V on a cluster": 12.3}, "spread_in_decades": 0.2}]}]}, "notes": ["A separate search over sites and conformers found no product of this equation alone that lies more than 0.05 eV below this path's."], "states": {"about": "All of these are r²SCAN+rVV10's, unless a key names another method. An atom's number is its place in the cell, and a bonded neighbour is any atom within about 1.3 times the sum of the covalent radii, which at a saddle can be a mere contact. Energies count from the surface before the step, with any arriving gas far away. An imaginary wavenumber is from DFT's curvature along a direction that the optimiser's model gave, so its size is roughly a lower limit. Stiff vibrations are the harmonic ones above 1300 cm⁻¹, of the atoms around the reacting bonds alone. A slab's gap and edges are those of the whole thin slab at its k-points, surface states and underside included, so they aren't the material's own. Those points omit Γ, so they can overstate even the slab's gap, and serve only to compare states. Where a molecule has no bound empty level, its LUMO is a state of its box. The dipole is the whole cell's, and is positive where its positive end is on top. Bader's charges are left out where their basins were doubtful, and on a slab with covalent bonds between like atoms, where their signs can mislead. Hirshfeld's are on another scale, and are usually several times smaller. ", "in_order": [{"state": "the surface before the step", "is": "a minimum", "lengths_Å": {"Ge49–Cl73": 2.15}, "bonded_neighbours_Å": {"Ge49": "Cl73 2.15, Ge41 2.45, Ge42 2.45, Ge52 2.52", "Cl73": "Ge49 2.15"}, "hirshfeld_charges_e": {"Ge49": 0.12, "Cl73": -0.11}, "gap_eV": {"r²SCAN+rVV10": 1.32, "HSE06-D3(BJ)": 1.69}, "band_edges_from_the_vacuum_eV": {"r²SCAN+rVV10": {"highest_filled": -6.41, "lowest_empty": -5.1}, "HSE06-D3(BJ)": {"highest_filled": -6.68, "lowest_empty": -5.0}}, "dipole_e_Å": -1.15}, {"state": "the arriving gas", "is": "a molecule of NH₃", "lengths_Å": {"N81–H82": 1.01}, "stiff_vibrations_per_cm": [1663, 1665, 3449, 3570, 3574], "bonded_neighbours_Å": {"N81": "H83 1.01, H82 1.01, H84 1.01", "H82": "N81 1.01"}, "hirshfeld_charges_e": {"N81": -0.3, "H82": 0.1}, "homo_lumo_gap_eV": {"r²SCAN+rVV10": 6.21, "HSE06-D3(BJ)": 6.75}}, {"state": "the path's start", "is": "a minimum", "energy_eV": -0.42, "lengths_Å": {"Ge49–N81": 2.06, "Cl73–H82": 2.77, "N81–H82": 1.02, "Ge49–Cl73": 2.48}, "stiff_vibrations_per_cm": [1602, 1610, 3296, 3439, 3490], "bonded_neighbours_Å": {"Ge49": "N81 2.06, Ge41 2.44, Ge42 2.45, Ge52 2.60, Cl73 2.48", "Cl73": "Ge49 2.48", "N81": "H82 1.02, H83 1.02, H84 1.03, Ge49 2.06", "H82": "N81 1.02"}, "hirshfeld_charges_e": {"Ge49": 0.16, "Cl73": -0.21, "N81": -0.14, "H82": 0.14}, "gap_eV": {"r²SCAN+rVV10": 1.31, "HSE06-D3(BJ)": 1.67}, "dipole_e_Å": -0.7}, {"state": "saddle 1", "is": "a saddle", "energy_eV": -0.32, "lengths_Å": {"Ge49–N81": 2.01, "Cl73–H82": 2.26, "N81–H82": 1.03, "Ge49–Cl73": 2.99}, "angles_deg": {"H82–N81–Ge49": 106, "Cl73–Ge49–N81": 70, "N81–H82–Cl73": 124, "Ge49–Cl73–H82": 55}, "stiff_vibrations_per_cm": [1575, 1626, 3266, 3365, 3407], "bonded_neighbours_Å": {"Ge49": "N81 2.01, Ge41 2.43, Ge42 2.43, Ge52 2.50", "Cl73": "none", "N81": "H84 1.02, H83 1.03, H82 1.03, Ge49 2.01", "H82": "N81 1.03"}, "hirshfeld_charges_e": {"Ge49": 0.15, "Cl73": -0.27, "N81": -0.13, "H82": 0.12}, "gap_eV": {"r²SCAN+rVV10": 1.34, "HSE06-D3(BJ)": 1.7}, "dipole_e_Å": -0.75}, {"state": "intermediate 1", "is": "a minimum", "energy_eV": -0.41, "lengths_Å": {"Ge49–N81": 2.0, "Cl73–H82": 2.15, "N81–H82": 1.04, "Ge49–Cl73": 3.41}, "stiff_vibrations_per_cm": [1604, 1609, 3089, 3357, 3446], "bonded_neighbours_Å": {"Ge49": "N81 2.00, Ge42 2.43, Ge41 2.43, Ge52 2.49", "Cl73": "Ge42 2.72", "N81": "H84 1.02, H83 1.02, H82 1.04, Ge49 2.00", "H82": "N81 1.04"}, "hirshfeld_charges_e": {"Ge49": 0.14, "Cl73": -0.24, "N81": -0.13, "H82": 0.1}, "gap_eV": {"r²SCAN+rVV10": 1.37, "HSE06-D3(BJ)": 1.73}, "dipole_e_Å": -0.76, "other_bonds_since_the_reactants": "Ge42–Cl73 formed"}, {"state": "saddle 2", "is": "a saddle", "energy_eV": 0.43, "lengths_Å": {"Ge49–N81": 1.88, "Cl73–H82": 1.37, "N81–H82": 1.58, "Ge49–Cl73": 4.2}, "angles_deg": {"H82–N81–Ge49": 118, "Cl73–Ge49–N81": 38, "N81–H82–Cl73": 178, "Ge49–Cl73–H82": 22}, "stiff_vibrations_per_cm": [1557, 1711, 3410, 3489], "bonded_neighbours_Å": {"Ge49": "N81 1.88, Ge41 2.45, Ge42 2.46, Ge52 2.51", "Cl73": "H82 1.37", "N81": "H83 1.02, H84 1.02, Ge49 1.88", "H82": "Cl73 1.37"}, "hirshfeld_charges_e": {"Ge49": 0.16, "Cl73": -0.22, "N81": -0.22, "H82": 0.04}, "gap_eV": {"r²SCAN+rVV10": 1.33, "HSE06-D3(BJ)": 1.7}, "dipole_e_Å": -1.21}, {"state": "the path's end", "is": "a minimum", "energy_eV": 0.36, "lengths_Å": {"Ge49–N81": 1.87, "Cl73–H82": 1.32, "N81–H82": 1.82, "Ge49–Cl73": 4.73}, "stiff_vibrations_per_cm": [1556, 2332, 3414, 3496], "bonded_neighbours_Å": {"Ge49": "N81 1.87, Ge41 2.45, Ge42 2.46, Ge52 2.52", "Cl73": "H82 1.32", "N81": "H83 1.02, H84 1.02, Ge49 1.87", "H82": "Cl73 1.32"}, "hirshfeld_charges_e": {"Ge49": 0.16, "Cl73": -0.17, "N81": -0.25, "H82": 0.05}, "gap_eV": {"r²SCAN+rVV10": 1.33, "HSE06-D3(BJ)": 1.7}, "dipole_e_Å": -1.27}, {"state": "the surface after the step", "is": "a minimum", "lengths_Å": {"Ge49–N81": 1.83}, "stiff_vibrations_per_cm": [1545, 3469, 3564], "bonded_neighbours_Å": {"Ge49": "N81 1.83, Ge41 2.44, Ge42 2.44, Ge52 2.54", "N81": "H83 1.01, H84 1.02, Ge49 1.83"}, "hirshfeld_charges_e": {"Ge49": 0.16, "N81": -0.28}, "gap_eV": {"r²SCAN+rVV10": 1.34, "HSE06-D3(BJ)": 1.71}, "band_edges_from_the_vacuum_eV": {"r²SCAN+rVV10": {"highest_filled": -6.15, "lowest_empty": -4.81}, "HSE06-D3(BJ)": {"highest_filled": -6.41, "lowest_empty": -4.7}}, "dipole_e_Å": -0.94}, {"state": "the leaving gas", "is": "a molecule of HCl", "lengths_Å": {"Cl73–H82": 1.28}, "stiff_vibrations_per_cm": [2973], "bonded_neighbours_Å": {"Cl73": "H82 1.28", "H82": "Cl73 1.28"}, "hirshfeld_charges_e": {"Cl73": -0.11, "H82": 0.11}, "homo_lumo_gap_eV": {"r²SCAN+rVV10": 7.8, "HSE06-D3(BJ)": 8.31}}]}, "structures": {"about": "Positions in Å of the reacting groups and the atoms that hold them, with the vacuum along +z. The minima and saddles are r²SCAN+rVV10's. The slab is periodic in its plane, so two bonded atoms may be printed a cell apart.", "the path's start": "Ge41 4.32 4.15 13.97; Ge42 7.17 7.00 13.98; Ge49 6.07 5.24 15.27; Ge52 7.91 3.41 15.22; Cl73 4.38 6.94 15.88; N81 6.08 5.15 17.33; H82 6.30 6.08 17.68; H83 5.13 4.91 17.63; H84 6.75 4.46 17.69", "saddle 1": "Ge41 4.29 4.16 13.98; Ge42 7.11 7.01 14.07; Ge49 6.19 5.06 15.20; Ge52 7.98 3.30 15.21; Cl73 4.87 7.62 16.00; N81 5.84 5.08 17.19; H82 5.67 6.07 17.43; H83 4.99 4.55 17.39; H84 6.62 4.67 17.70", "saddle 2": "Ge41 4.32 4.18 13.99; Ge42 7.12 7.00 14.14; Ge49 6.17 5.06 15.32; Ge52 7.98 3.33 15.23; Cl73 5.69 7.96 18.32; N81 5.73 5.25 17.14; H82 5.70 6.71 17.75; H83 4.82 4.84 17.34; H84 6.41 4.76 17.71", "the path's end": "Ge41 4.32 4.19 14.02; Ge42 7.12 7.00 14.07; Ge49 6.17 5.12 15.35; Ge52 7.96 3.36 15.26; Cl73 5.65 7.67 19.30; N81 5.75 5.44 17.14; H82 5.71 6.89 18.24; H83 4.83 5.06 17.36; H84 6.42 4.94 17.73"}, "notes_on_the_results": {"doubts": ["At saddle 2 none of the step's own bonds is clearly forming or breaking: each is either well beyond a bond's length or little changed by the unstable mode, in which Cl73 moves most. So it's either a very loose saddle or that of another motion on the way, such as a group's turning. Values that rest on it are this path's, and a better path may lie lower."]}, "run_times": ["search for the step's paths with the learned potential PET-MAD and D3(BJ) (84 atoms): 3,067 s on 16 vCPUs (AMD EPYC).", "starts for a second search with the learned potential PET-MAD and D3(BJ) (84 atoms): 242 s on 8 vCPUs (AMD EPYC).", "searches for saddles and their ends with a learned potential, and not DFT (84 atoms): 100 s on one shared H100.", "single points on a second search's paths with the learned potential PET-MAD and D3(BJ) (84 atoms): 55 s on 4 vCPUs (AMD EPYC).", "search for the lowest product with the learned potential PET-MAD and D3(BJ) (84 atoms): 134 s on 16 vCPUs (Intel Xeon).", "first guesses at the step's saddles with the learned potential PET-MAD and D3(BJ) (84 atoms): 190 s on 16 vCPUs (Intel Xeon).", "relaxations with a learned potential, and not DFT (82 atoms): 21 s on one shared H100.", "checks of the proposed structures with the learned potential PET-MAD and D3(BJ) (84 atoms): 26 s on 8 vCPUs (AMD EPYC).", "single points of a molecule or a capped cluster in HSE06-D3(BJ), ωB97M-V, r²SCAN+rVV10, in a triple-zeta basis, in PySCF, 2 runs (25 to 27 atoms): 408 to 421 s each on 16 vCPUs (AMD EPYC, Intel Xeon).", "single points of a molecule or a capped cluster in HSE06-D3(BJ), ωB97M-V, r²SCAN+rVV10, in a triple-zeta basis, in PySCF, 2 runs (2 to 4 atoms): 7 to 16 s each on 8 vCPUs (AMD EPYC).", "single points of a molecule or a capped cluster in HSE06-D3(BJ), ωB97M-V, r²SCAN+rVV10, in a triple-zeta basis, in PySCF, 5 runs (29 atoms): 284 to 652 s each on 32 vCPUs (AMD EPYC, Intel Xeon)."]}